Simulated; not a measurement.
{"material": "amorphous SiO₂/largely crystalline HfO₂ with an oxide layer of Ca", "family": "dipole layers between amorphous silica and largely crystalline hafnia", "design": {"dopant": "Ca", "codopant": null, "share": 50}, "added_cations_1e14_per_cm2": {"Ca": 7.26}, "method": "Learned potentials made this structure. NEP89 quenched the two films, and PET-MAD relaxed them, and then, with every mass set to 25 u, melted the middle of the stack at 5000 K, held it at 3200 K for 4.5 ps, cooled it to 1400 K in 9 ps and then to 100 K, and relaxed it. r²SCAN at 500 eV (PAW, Γ point, dipole correction) then relaxed it for up to 12 steps, towards 0.12 eV/Å. Atoms tagged 0 stayed where the potentials put them, and those tagged 2 moved as one body. The undoped stacks' and crystalline oxides' values were calculated beforehand in the DFT code, with the same PAW files. A threshold shift is the vacuum step of a blank, which is the same stack with a layer of HfO₂, less this stack's.", "check_against_measurements": "This method missed its check: for six elements, differences between mean shifts were 0.32 V off, where 0.25 was allowed and predicting no change gives 0.44. That supports a large change's direction, and not its size. The other quantities are unchecked. No measured shift was compared for Ca.", "limits": "There is no silicon channel, gate metal or fixed charge, and the layer was put at the interface by hand. The potentials have no explicit long-range electrostatics. PET-MAD's energies favour large dipoles more than r²SCAN's do, so it probably exaggerates differences between layers. The slab's free faces can set its gap. The melt's height is fixed by an assumed volume for each oxide, which the added thickness mostly repeats.", "note": "This is one small glass. Its step scatters from glass to glass by 0.6 to 1.2 V, depending on the layer, so only the mean of many is a prediction. A state's shares are as the DFT code divides it among the atoms, and another division would give other shares.", "zero_of_the_shifts": "The blank only adds HfO₂ to HfO₂, which should shift nothing, yet its vacuum step lies 0.26 ± 0.05 V from that of the stack with no layer, for an unknown cause. So the zero of these shifts is unsure by about that much, and those from the blank were mostly more negative than the measured ones.", "threshold_shift_of_all_cells_V": {"mean": -0.842, "standard_error": 0.079, "cells": 128, "mean_from_the_stack_with_no_layer": -0.578}, "r2SCAN": {"vacuum_step_hafnia_less_silica_eV": 0.529, "slab_gap_eV": 3.623, "highest_filled_state_shares": {"O": 0.95, "Si": 0.0, "Hf": 0.05, "Ca": 0.0}, "lowest_empty_state_shares": {"O": 0.7, "Si": 0.23, "Hf": 0.0, "Ca": 0.06}, "threshold_shift_V": -1.894, "largest_force_left_eV_per_angstrom": 0.191, "dopants": {"Ca": {"effective_coordination_number": 4.61, "oxygen_bond_angstrom": 2.33, "share_of_its_oxygens_on_Si": 0.65, "share_of_its_oxygens_on_Hf": 0.55}}, "Si_O_Si_bridges": 39, "oxygens_on_one_Si": 18, "O_O_bonds": 0}, "structure_from_the_learned_potentials": {"cell_angstrom": [10.5, 10.5, 29.0], "elements": "O O O O O Si Si O Si Si Si Si O O O O O O Si O O O Si O Si Si O Si Si O O O O O O Si O O O O Si O O O O Si Si Si O O O Si Si Si O O O O O O O Si O O O Si O O Si Si O O Hf O O O Hf Hf O O O O Hf O O Hf O O Hf O Hf O O O Hf O O O O O Hf Hf O O O O O O O Hf O O O O O O O Hf Hf Hf Hf O O O O O Hf O O Hf Hf O O Hf Hf O O Hf Hf O Hf Hf O O O O O Ca O Ca Ca O O Ca Ca O Ca O Ca Ca", "tags": "0001110111010010110000111011001110100011000101001010110000100111100011111221121121211121112222111222211222222112111211222111222222121121121112211111111111111111", "positions_angstrom": [[0.65, 7.372, 8.846], [7.923, 1.244, 9.074], [8.606, 9.774, 6.061], [0.959, 3.466, 12.462], [2.66, 9.424, 10.577], [7.516, 6.926, 10.306], [7.054, 9.508, 6.504], [4.555, 9.437, 12.209], [7.76, 2.889, 9.418], [8.075, 3.365, 14.6], [3.577, 5.791, 7.436], [3.278, 8.472, 11.76], [9.646, 9.429, 8.369], [1.666, 3.479, 5.509], [9.076, 7.492, 10.355], [0.365, 2.667, 7.607], [9.663, 5.288, 12.171], [3.723, 7.1, 10.974], [6.63, 6.561, 7.239], [2.725, 1.775, 7.131], [2.504, 6.864, 6.837], [7.392, 6.573, 8.684], [1.074, 1.959, 12.989], [10.268, 1.216, 13.528], [5.083, 8.68, 15.984], [6.426, 0.661, 8.812], [5.327, 0.364, 9.948], [8.428, 4.383, 11.708], [10.016, 9.482, 6.801], [9.395, 3.806, 5.737], [8.846, 3.215, 10.617], [7.41, 5.44, 11.042], [4.333, 1.674, 11.857], [0.58, 0.2, 6.618], [6.681, 0.381, 12.221], [1.262, 1.297, 7.621], [8.175, 3.65, 8.05], [7.003, 2.709, 5.81], [6.288, 3.08, 9.971], [3.914, 4.422, 10.993], [0.353, 3.848, 6.461], [1.536, 0.612, 9.049], [5.041, 6.431, 7.528], [1.433, 1.096, 11.622], [3.737, 4.37, 6.691], [2.907, 3.26, 15.063], [5.783, 1.675, 6.12], [3.136, 2.977, 6.126], [7.7, 3.571, 12.939], [4.432, 2.27, 5.392], [3.541, 2.314, 16.18], [7.929, 3.869, 6.463], [3.052, 5.671, 10.529], [1.449, 10.441, 10.521], [6.676, 9.743, 8.077], [6.801, 7.912, 6.334], [5.627, 1.62, 7.754], [6.175, 0.134, 5.678], [7.852, 1.817, 14.999], [0.434, 5.36, 7.077], [0.163, 8.031, 6.384], [10.095, 8.393, 9.54], [0.091, 9.512, 10.684], [6.68, 7.951, 11.138], [2.304, 8.176, 12.986], [0.928, 6.899, 7.29], [2.892, 5.455, 8.868], [7.207, 5.324, 6.352], [5.212, 0.364, 11.616], [0.738, 5.056, 12.485], [1.574, 5.673, 11.239], [0.956, 5.858, 13.876], [0.04, 5.14, 15.952], [1.605, 0.086, 21.595], [10.35, 8.191, 23.605], [8.428, 9.665, 16.788], [8.525, 5.636, 19.36], [3.353, 1.503, 22.078], [9.224, 6.731, 15.471], [10.43, 9.18, 18.841], [6.854, 0.133, 23.549], [9.593, 3.83, 14.788], [10.351, 6.751, 22.081], [1.855, 4.298, 15.762], [5.778, 10.099, 15.618], [6.517, 0.14, 17.544], [5.101, 7.866, 21.791], [5.394, 8.684, 17.602], [1.803, 10.272, 19.515], [10.348, 1.479, 16.463], [5.102, 9.339, 23.18], [8.613, 5.338, 21.595], [3.352, 0.134, 23.551], [8.599, 7.864, 21.793], [9.24, 0.275, 15.247], [3.844, 4.228, 14.174], [5.988, 7.494, 15.22], [6.848, 8.192, 23.608], [5.102, 2.617, 21.788], [6.853, 5.382, 23.55], [5.102, 4.089, 23.178], [10.075, 2.439, 18.104], [7.165, 4.166, 19.552], [10.355, 5.382, 23.555], [3.352, 5.384, 23.553], [3.353, 8.194, 23.605], [8.613, 0.086, 21.595], [1.604, 5.336, 21.596], [10.354, 0.132, 23.553], [9.968, 8.105, 17.068], [10.353, 1.18, 19.87], [8.602, 2.615, 21.793], [3.927, 6.639, 19.799], [6.731, 6.785, 20.004], [9.474, 4.404, 17.704], [1.601, 7.864, 21.794], [5.824, 5.776, 17.579], [7.171, 6.212, 16.265], [3.35, 6.754, 22.08], [6.85, 6.753, 22.081], [1.602, 9.339, 23.18], [5.172, 1.336, 18.124], [3.044, 1.339, 20.027], [0.868, 6.642, 17.109], [5.107, 0.09, 21.595], [10.354, 2.942, 23.602], [8.602, 9.338, 23.18], [6.85, 2.943, 23.604], [1.605, 2.614, 21.791], [1.604, 4.088, 23.18], [8.834, 10.244, 19.507], [3.354, 2.942, 23.604], [3.351, 9.125, 19.696], [5.396, 5.067, 19.406], [6.851, 1.505, 22.079], [10.277, 6.348, 19.977], [8.35, 6.977, 17.826], [8.606, 4.088, 23.179], [5.1, 8.316, 19.587], [8.192, 1.244, 18.394], [3.317, 2.228, 18.226], [10.354, 1.501, 22.078], [5.103, 5.339, 21.594], [3.82, 4.007, 18.965], [7.114, 4.472, 15.301], [6.881, 9.657, 19.387], [1.355, 3.159, 18.43], [10.486, 8.005, 13.671], [3.549, 8.49, 15.616], [3.018, 6.432, 14.713], [8.815, 0.489, 11.917], [8.767, 9.517, 13.646], [0.294, 9.263, 15.574], [1.787, 5.358, 19.178], [5.262, 3.598, 12.563], [2.164, 0.481, 17.754], [4.155, 2.58, 9.744], [2.214, 1.99, 14.138], [2.325, 0.019, 15.647], [6.655, 8.814, 13.231]]}, "structure_after_r2SCAN": {"cell_angstrom": [10.5, 10.5, 29.0], "elements": "O O O O O Si Si O Si Si Si Si O O O O O O Si O O O Si O Si Si O Si Si O O O O O O Si O O O O Si O O O O Si Si Si O O O Si Si Si O O O O O O O Si O O O Si O O Si Si O O Hf O O O Hf Hf O O O O Hf O O Hf O O Hf O Hf O O O Hf O O O O O Hf Hf O O O O O O O Hf O O O O O O O Hf Hf Hf Hf O O O O O Hf O O Hf Hf O O Hf Hf O O Hf Hf O Hf Hf O O O O O Ca O Ca Ca O O Ca Ca O Ca O Ca Ca", "tags": "0001110111010010110000111011001110100011000101001010110000100111100011111221121121211121112222111222211222222112111211222111222222121121121112211111111111111111", "positions_angstrom": [[0.65, 7.372, 8.846], [7.923, 1.244, 9.074], [8.606, 9.774, 6.061], [1.226, 3.341, 12.061], [2.888, 9.293, 10.297], [7.559, 6.883, 10.303], [7.054, 9.508, 6.504], [4.687, 9.47, 12.143], [7.789, 2.884, 9.422], [8.482, 3.191, 14.547], [3.577, 5.791, 7.436], [3.482, 8.465, 11.608], [9.646, 9.429, 8.369], [1.666, 3.479, 5.509], [9.079, 7.567, 10.373], [0.365, 2.667, 7.607], [9.895, 5.206, 12.103], [3.934, 7.056, 10.903], [6.63, 6.561, 7.239], [2.725, 1.775, 7.131], [2.504, 6.864, 6.837], [7.392, 6.573, 8.684], [1.403, 1.901, 12.765], [10.563, 1.175, 13.218], [5.606, 8.507, 15.7], [6.426, 0.661, 8.812], [5.336, 0.397, 9.952], [8.623, 4.331, 11.696], [10.016, 9.482, 6.801], [9.395, 3.806, 5.737], [8.933, 3.155, 10.579], [7.596, 5.39, 11.039], [4.625, 1.725, 11.966], [0.58, 0.2, 6.618], [6.922, 0.308, 12.049], [1.262, 1.297, 7.621], [8.175, 3.65, 8.05], [7.003, 2.709, 5.81], [6.329, 3.088, 9.988], [4.002, 4.416, 10.974], [0.353, 3.848, 6.461], [1.536, 0.612, 9.049], [5.041, 6.431, 7.528], [1.935, 0.94, 11.532], [3.737, 4.37, 6.691], [3.318, 3.09, 14.923], [5.783, 1.675, 6.12], [3.136, 2.977, 6.126], [7.918, 3.54, 12.952], [4.432, 2.27, 5.392], [4.0, 2.004, 15.87], [7.929, 3.869, 6.463], [3.177, 5.678, 10.492], [1.685, 10.313, 10.44], [6.676, 9.743, 8.077], [6.801, 7.912, 6.334], [5.627, 1.62, 7.754], [6.175, 0.134, 5.678], [8.328, 1.633, 14.919], [0.434, 5.36, 7.077], [0.163, 8.031, 6.384], [10.135, 8.408, 9.541], [0.286, 9.46, 10.653], [6.638, 7.82, 11.132], [2.41, 8.263, 12.754], [0.928, 6.899, 7.29], [2.892, 5.455, 8.868], [7.207, 5.324, 6.352], [5.396, 0.378, 11.629], [0.983, 4.91, 12.333], [1.688, 5.733, 11.14], [1.349, 5.587, 13.736], [0.471, 4.905, 15.722], [2.446, -0.439, 21.309], [11.19, 7.666, 23.319], [8.979, 9.357, 16.397], [9.341, 5.23, 19.095], [4.193, 0.978, 21.792], [9.602, 6.544, 15.17], [11.12, 8.772, 18.436], [7.694, -0.392, 23.264], [10.021, 3.635, 14.507], [11.191, 6.226, 21.795], [2.26, 4.026, 15.739], [6.372, 9.874, 15.286], [7.221, -0.192, 17.28], [5.941, 7.341, 21.505], [5.973, 8.536, 17.293], [2.648, 9.771, 19.217], [11.034, 1.153, 16.154], [5.942, 8.814, 22.894], [9.453, 4.812, 21.309], [4.192, -0.392, 23.265], [9.439, 7.338, 21.507], [9.76, 0.086, 14.932], [4.227, 4.17, 14.145], [6.485, 7.271, 14.985], [7.688, 7.667, 23.322], [5.942, 2.092, 21.502], [7.694, 4.857, 23.264], [5.942, 3.563, 22.892], [10.836, 2.013, 17.868], [7.951, 3.757, 19.078], [11.195, 4.857, 23.269], [4.192, 4.859, 23.267], [4.193, 7.668, 23.32], [9.453, -0.439, 21.309], [2.444, 4.811, 21.31], [11.194, -0.394, 23.267], [10.543, 7.904, 16.645], [11.156, 0.685, 19.593], [9.442, 2.089, 21.507], [4.634, 6.095, 19.642], [7.569, 6.294, 19.764], [10.299, 4.019, 17.506], [2.442, 7.339, 21.508], [6.333, 5.927, 17.592], [7.685, 6.102, 16.135], [4.191, 6.228, 21.794], [7.69, 6.228, 21.795], [2.442, 8.813, 22.894], [5.967, 1.123, 17.778], [3.879, 0.819, 19.714], [1.503, 6.541, 16.434], [5.947, -0.435, 21.309], [11.194, 2.416, 23.316], [9.443, 8.812, 22.894], [7.69, 2.418, 23.318], [2.445, 2.089, 21.505], [2.445, 3.562, 22.894], [9.589, 9.796, 19.245], [4.194, 2.417, 23.318], [4.173, 8.59, 19.373], [6.157, 4.587, 19.174], [7.691, 0.979, 21.793], [11.125, 5.871, 19.685], [9.102, 6.607, 17.592], [9.446, 3.563, 22.894], [5.887, 7.677, 19.165], [8.966, 0.822, 18.164], [4.065, 1.768, 17.928], [11.194, 0.976, 21.792], [5.943, 4.814, 21.308], [4.599, 3.582, 18.583], [7.647, 4.261, 15.448], [7.643, 9.184, 19.046], [2.118, 2.638, 18.265], [10.748, 7.793, 13.304], [4.078, 8.347, 15.312], [3.26, 6.275, 14.841], [9.028, 0.512, 11.707], [9.133, 9.437, 13.333], [0.764, 9.086, 15.133], [2.59, 4.781, 19.005], [5.541, 3.707, 12.431], [2.94, 0.004, 17.445], [4.139, 2.518, 9.879], [2.494, 2.004, 13.929], [2.787, -0.16, 15.286], [6.984, 8.8, 13.136]]}, "run_times": ["melt and quench of 2 cells with the learned potential PET-MAD, 64 runs (160 atoms): 2,224 to 5,007 s each on 4 vCPUs (AMD EPYC, Intel Xeon).", "r²SCAN relaxation, 128 runs (160 atoms): 94 to 841 s each on 16 vCPUs (AMD EPYC, Intel Xeon).", "HSE06 single point, 4 runs (160 atoms): 440 to 697 s each on 16 vCPUs (AMD EPYC, Intel Xeon)."]}